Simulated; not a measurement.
{"formula": "SrCN2", "space_group": "R-3m", "property": "an insulator's quasiparticle gap, as photoemission measures it", "method": {"name": "G₀W₀, starting from the crystal as relaxed in r²SCAN", "program": "dft", "settings": {"start": "HSE06"}, "as_run": ["G₀W₀ from HSE06, by the DFT code, on the structure that r²SCAN relaxed in the DFT code, with the screening's full dependence on frequency and without spin–orbit coupling or phonons."], "by_quantity": ["band gap, least direct gap: G₀W₀ from HSE06"], "in_general": "One step of many-body perturbation theory corrects a starting functional's band edges for screened exchange and correlation. Excitons, phonons and spin–orbit coupling, which usually lower absorption edges, are left out. Started from r²SCAN it averaged 0.1 eV above 24 simple solids' measured gaps, and started from HSE06 0.3, scattering by 0.2. From r²SCAN, shallow filled d levels left gaps too narrow, by 1.4 eV in CuCl and 0.5 in ZnO, probably partly because our basis is incomplete. The DFT code calculates the quasiparticle levels. Our own scripts extrapolate them in plane waves and k-points, interpolate the corrections onto the crystal's denser bands, and for heavy atoms may estimate spin–orbit coupling from its effect in r²SCAN."}, "notes": ["G₀W₀ from HSE06, by the DFT code, on the structure that r²SCAN relaxed in the DFT code, with the screening's full dependence on frequency and without spin–orbit coupling or phonons."], "structure": {"cell": {"a": 3.973, "c": 15.095}, "sites": [["Sr", "3a", 0, 0, 0], ["C", "3b", 0, 0, 0.5], ["N", "6c", 0, 0, 0.4185]], "relaxed_in": "r²SCAN", "starting_structure": "a measured one from the Crystallography Open Database"}, "values": {"band_gap_by_G₀W₀_from_HSE06_in_eV": 5.85, "least_direct_gap_by_G₀W₀_from_HSE06_in_eV": 6.83, "excess_of_the_least_direct_gap_over_the_band_gap_by_G₀W₀_from_HSE06_in_eV": 0.98}, "notes_on_the_results": {"notes": ["Band gap by G₀W₀: 5.85 eV, indirect, from the zone-boundary point k = (0, 0, 1.5) to Γ. The least direct gap is 6.83 eV, at a point near k = (0.02, 0, 0.67). Here k is in the reciprocal axes of the conventional cell.", "In HSE06, G₀W₀'s two edge states lie 4.38 eV apart. With bare exact exchange in place of HSE06's exchange and correlation they would lie 10.7 eV apart, so screening takes back 4.8 eV. The quasiparticles' weights Z are 0.81 at the top and 0.87 at the bottom.", "Convergence: 128 k-points, with the screening and the empty bands cut off at 100 eV, give an unconverged 5.30 eV. Extrapolating the mesh, from 32 and 128 points, changes that by 0.00 eV. Extrapolating the basis, by runs with harder PAW files and cutoffs of up to 400 eV on a coarser mesh, from r²SCAN, and by a remainder that is fitted to higher cutoffs in small cells, changes it by +0.55 eV. The numerical error is about ±0.06 eV, mostly from the basis.", "Spin–orbit coupling changes r²SCAN's gap by under 0.02 eV."], "on_the_method": {"caveats": ["The numerical error is about ±0.06 eV, mostly from the basis."], "uncertainty_of_the_calculation": {"band gap": "0.06 eV"}}}, "run_times": {"this_calculation": ["G₀W₀@HSE06 quasiparticle energies with their ground state, 2 runs (4 atoms, 168 bands, 100 eV screening cutoff): 8 s (32 k-points) and 16 s (128 k-points) on 4 vCPUs (AMD EPYC).", "G₀W₀@r²SCAN quasiparticle energies with their ground state, 4 runs (4 atoms, 2×2×2 k-mesh): from 3 s (168 bands, 100 eV screening cutoff) to 16 s (1,261 bands, 400 eV screening cutoff) on 4 vCPUs (AMD EPYC), summing to 31 s.", "r²SCAN single point with band energies, 2 runs (4 atoms, 196 k-points): 4 s (bands at 12 k-points) and 4 s (bands at 1 k-point) on 4 vCPUs (AMD EPYC).", "r²SCAN+SOC single point with band energies (4 atoms, 196 k-points, with a search for the band edges over many further k-points): 10 s on 4 vCPUs (AMD EPYC).", "Together these used 4.9 vCPU-minutes."]}}